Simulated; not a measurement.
{"formula": "NaSCN·2H2O", "space_group": "C2/c", "property": "orbital make-up of the electronic states", "method": {"name": "r²SCAN+rVV10, with Löwdin's projections of the states", "program": "our DFT code", "known_error": "In our tests on 61 crystals, our DFT code and VASP agreed within 0.05 eV on a centre and 1 point on a share nine times in ten, but another choice of orbitals often changes a share by 10 to 60% of itself, and typically moves a centre by 0.1 eV, or by 0.3 for an early metal's d and 0.7 for a metal's p."}, "notes": ["Our DFT code projects the states on free atoms' orbitals, made orthogonal by Löwdin's method, and our own script averages over energy, so counts and shares are approximate.", "A shell's centre is the mean energy of the middle 80% of its filled states, over all its element's atoms, and its marks are the means around their 10% and 90% points. Its count includes its share of the bonds, so a formally empty shell has one too.", "What a shell has below the lowest energy that is counted, as in the 2s bands of N, O and F, is left out, so its count can be short.", "Energies are from the valence-band top, and states are counted down to −12 eV. A shell may have gaps between its marks, so its centre is a mean and needn't be a level. Weight in a distant band can pull a mark far out, and the centre too.", "The shares of the highest filled and the lowest empty state are means over any states that are degenerate with them. Those within 0.3 eV can differ, since a flatter band nearby can outweigh that state.", "The rest of the states lies in shells that aren't named, such as most elements' outer s, or in no orbital, as between the atoms. At the lowest empty state it is so large that the named shells are a poor description. Most metals' empty p shells aren't projected on, so their neighbours' counts and shares take in part of that weight.", "The remaining notes are on the crystal's structure and ground state.", "The gap in r²SCAN+rVV10 is typically 20 to 30% too narrow, by our tests."], "structure": {"cell": {"a": 11.972, "b": 13.67, "c": 6.222, "beta": 110.73}, "sites": [["Na", "4e", 0, 0.0661, 0.25], ["Na", "4e", 0, 0.8033, 0.25], ["C", "8f", 0.2252, 0.0727, 0.7051], ["O", "8f", 0.1154, 0.1875, 0.1507], ["O", "8f", 0.1361, 0.3303, 0.7426], ["N", "8f", 0.1224, 0.0657, 0.6701], ["H", "8f", 0.1164, 0.255, 0.2019], ["H", "8f", 0.1238, 0.3776, 0.8492], ["H", "8f", 0.1243, 0.3676, 0.6026], ["H", "8f", 0.1996, 0.1756, 0.1743], ["S", "8f", 0.1312, 0.4204, 0.2418]], "relaxed_in": "r²SCAN+rVV10", "starting_structure": "a measured one from the Crystallography Open Database"}, "values": {"filled_shells": {"C 2p": {"electrons_per_atom": 2.1, "centre_eV": -3.78, "lower_mark_eV": -4.8, "upper_mark_eV": -3.4}, "O 2p": {"electrons_per_atom": 5.0, "centre_eV": -4.45, "lower_mark_eV": -8.0, "upper_mark_eV": -2.2}, "N 2p": {"electrons_per_atom": 3.7, "centre_eV": -3.04, "lower_mark_eV": -4.6, "upper_mark_eV": -0.3}, "H 1s": {"electrons_per_atom": 0.4, "centre_eV": -7.39, "lower_mark_eV": -8.1, "upper_mark_eV": -4.3}, "S 3p": {"electrons_per_atom": 4.3, "centre_eV": -1.89, "lower_mark_eV": -6.0, "upper_mark_eV": -0.2}}, "shares_within_0.3_eV_of_the_valence_band_top_percent": {"S 3p": 69, "N 2p": 26, "O 2p": 3, "H 1s": 1, "the rest": 1}, "shares_within_0.3_eV_of_the_conduction_band_bottom_percent": {"C 2p": 26, "N 2p": 18, "H 1s": 14, "S 3p": 3, "O 2p": 1, "the rest": 37}, "shares_of_the_highest_filled_state_percent": {"S 3p": 70, "N 2p": 26, "O 2p": 3, "H 1s": 1, "the rest": 1}, "shares_of_the_lowest_empty_state_percent": {"H 1s": 31, "C 2p": 3, "N 2p": 2, "O 2p": 2, "the rest": 62}}, "ground_state": {"method": "r²SCAN+rVV10", "program": "our DFT code", "energy_above_hull_meV_per_atom": 89, "magnetic_order": "none"}, "run_times": {"this_property": ["Our DFT code, r²SCAN+rVV10 single point with density of states (40 atoms, 45 k-points, 490-point k-mesh for the density of states): 61 s on 16 vCPUs (AMD EPYC)."]}}